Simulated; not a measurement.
{"formula": "In2Te3", "space_group": "Imm2", "property": "Raman spectrum", "method": {"name": "harmonic modes at Γ, from force constants by displacements in r²SCAN+rVV10, and Born charges and Raman tensors by perturbation theory in r²SCAN, with Placzek's formula for a powder's areas at 532 nm and 300 K, off resonance", "program": "The DFT code, with our own scripts for the modes, their symmetries and their areas", "known_error": "In our tests on 40 insulators, half of 110 measured Raman lines were met within 1.4%, and nine in ten within 7%."}, "notes": ["Strongest means of largest area. Widths aren't calculated, and a narrow line may stand taller.", "Only a few kinds of bond are examined in naming a mode's motion, so it may also stretch others.", "Stability away from Γ wasn't calculated.", "The values leave out spin–orbit coupling.", "The remaining notes are on the crystal's structure and ground state.", "Without spin–orbit coupling, a narrow gap in r²SCAN+rVV10 of a compound of Sb, Te, Hg or Tl can be too wide as well as too narrow."], "caution": "Some of these results are doubtful; see the notes after them.", "structure": {"cell": {"a": 4.377, "b": 13.178, "c": 6.247}, "sites": [["In", "4d", 0, 0.16, 0], ["Te", "2a", 0, 0, 0.2784], ["Te", "4d", 0, 0.3502, 0.2085]], "relaxed_in": "r²SCAN+rVV10", "starting_structure": "a calculated one from the Materials Project"}, "values": {"lines_allowed_by_symmetry": 12, "strongest_line_cm-1": null, "strongest_line_percent_of_area": null, "strongest_line_efficiency_1e-9_per_cm_per_sr": null, "total_efficiency_1e-9_per_cm_per_sr": null, "lines": [{"frequency_cm-1": 27, "symmetry": "B1", "area_percent_of_strongest": null, "kinetic_energy_and_motion": "Te 88%"}, {"frequency_cm-1": 46, "symmetry": "A2", "area_percent_of_strongest": null, "kinetic_energy_and_motion": "In 59%, Te 41%"}, {"frequency_cm-1": 64, "symmetry": "B2", "area_percent_of_strongest": null, "kinetic_energy_and_motion": "Te 63%, In 37%"}, {"frequency_cm-1": 73, "symmetry": "A1", "area_percent_of_strongest": null, "kinetic_energy_and_motion": "In 51%, Te 49%"}, {"frequency_cm-1": 101, "symmetry": "A1", "area_percent_of_strongest": null, "kinetic_energy_and_motion": "Te 97%"}, {"frequency_cm-1": 131, "symmetry": "B2", "area_percent_of_strongest": null, "kinetic_energy_and_motion": "Te 97%"}, {"frequency_cm-1": 138, "symmetry": "B1", "area_percent_of_strongest": null, "kinetic_energy_and_motion": "In 51%, Te 49%; stretches In–Te"}, {"frequency_cm-1": 141, "symmetry": "A2", "area_percent_of_strongest": null, "kinetic_energy_and_motion": "Te 59%, In 41%; stretches In–Te"}, {"frequency_cm-1": 161, "symmetry": "B2", "area_percent_of_strongest": null, "kinetic_energy_and_motion": "In 68%, Te 32%; stretches In–Te"}, {"frequency_cm-1": 162, "symmetry": "A1", "area_percent_of_strongest": null, "kinetic_energy_and_motion": "Te 52%, In 48%; stretches In–Te"}, {"frequency_cm-1": 183, "symmetry": "B2", "area_percent_of_strongest": null, "kinetic_energy_and_motion": "In 55%, Te 45%; stretches In–Te"}, {"frequency_cm-1": 186, "symmetry": "A1", "area_percent_of_strongest": null, "kinetic_energy_and_motion": "In 61%, Te 39%; stretches In–Te"}], "optical_modes_by_where_symmetry_allows_them": {"Raman": "2A2", "Raman and infrared": "4A1 + 2B1 + 4B2"}, "mean_electronic_permittivity": 9.2}, "ground_state": {"method": "r²SCAN+rVV10", "program": "dft", "energy_above_hull_meV_per_atom": 9, "magnetic_order": "none"}, "notes_on_the_results": {"notes": ["In r²SCAN+rVV10 the least direct gap is only 0.61 eV, under our limit of 0.7 eV, below which a response of third order depends strongly on the gap, and may not be converged. So the lines' areas are unsettled, and nothing that rests on them counts as a value.", "Its lines under 50 cm⁻¹ aren't counted among the strongest, in the shares or in the efficiencies. They lie close to the laser's own line, and their areas go nearly as the inverse square of an unsure frequency. As calculated, and in percent of the strongest line above 50 cm⁻¹, those areas are 48 at 27 and 4 at 46 cm⁻¹.", "By the unsettled areas, the line of largest area above 50 cm⁻¹, at 101 cm⁻¹ and of symmetry A1, has an efficiency of 37965 × 10⁻⁹ per cm and steradian, and 71% of the area of all the transverse lines above 50 cm⁻¹. Together, they have 53367 × 10⁻⁹ per cm and steradian.", "In the vibration at 101 cm⁻¹, with the largest move of an atom taken as 0.1 Å, the first-order changes of length include +0.04 to +0.05 Å for In–Te (2.73 to 2.85 Å long, and changing most at 2.83).", "For the three strongest lines above 50 cm⁻¹ by the unsettled areas, the sites with at least 15% of the kinetic energy are: Te2 (70%) and Te1 (27%) in the A1 line at 101 cm⁻¹; Te2 (46%), In (37%) and Te1 (16%) in the B2 line at 64 cm⁻¹; In (61%) and Te1 (34%) in the A1 line at 186 cm⁻¹. An element's sites are numbered in the structure's order.", "With a least direct gap of only 0.61 eV in r²SCAN+rVV10, the Raman strengths are rough, and in our test a gap of 1.2 eV gave ZnO the wrong strongest line. They grow fast as a gap narrows, so any error in the gap shows in them, and a laser of 2.33 eV that is near the real gap, or above it, gives other strengths, by resonance.", "Polar modes are given at their transverse frequencies, with only the Raman area that is scattered within about 15 cm⁻¹ of those. Their longitudinal and oblique waves scatter at other frequencies, up to 197 cm⁻¹, and are left out of the lines, the total and the shares.", "The remaining notes are on the crystal's structure and ground state.", "The crystal lies 9 meV per atom above another structure of this formula, one from our own calculations in space group Cc."]}, "run_times": {"this_property": ["r²SCAN+rVV10 finite-difference Γ-point phonons with their ground state (5 atoms, 192 k-points): 40 s on 16 vCPUs (AMD EPYC).", "r²SCAN DFPT permittivity and Born charges with their ground state (5 atoms, 192 k-points, further k-points of its own for the field's response): 52 s on 16 vCPUs (AMD EPYC).", "r²SCAN DFPT Raman tensors and χ⁽²⁾ with their ground state (5 atoms, 48 k-points, 384-point k-mesh for the density and further k-points of its own for the field's response): 6.5 min on 16 vCPUs (AMD EPYC).", "Together these used 2.1 vCPU-hours."]}}